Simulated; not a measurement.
{"formula": "Sr2AgGe", "space_group": "P2_1/m", "property": "optical response and colour of a metal", "method": {"name": "r²SCAN", "program": "dft", "known_error": "In our tests on 21 metals, its reflectance near 633 nm missed the measured one by 4 percentage points in the median, but by 19 to 28 in copper, TiN and AuAl₂, and in an earlier test by 38 in VN."}, "notes": ["The spectrum is that of independent particles, without local fields or spin–orbit coupling. The free electrons' damping isn't calculated, but taken as 0.1 eV. The transitions between bands are smeared by 0.1 eV, and their lifetimes, which would smooth peaks and dips, are left out.", "A reflectance is a flat surface's at normal incidence, and the colour is that of its mirror reflection in daylight. They and ε are means over polarisations. The film is free-standing and has that mean ε, and the sunlight is AM1.5G. The sphere is far smaller than the wavelength, and a value for a range is a mean over photon energy.", "r²SCAN puts the filled d bands of Ag too high, so any transitions from them begin too low, in a true metal by some tenths of an eV.", "The lowest plasmon is taken as the first energy at which ε₁ rises through zero with an ε₂ under 2, or under 5 if that zero is sharp. The strongest peak of energy loss can lie far higher. Over 8 eV ε₁ often grazes zero, so the plasmon can be many eV wide, and another zero could have counted. Its energy hasn't been tested against measurement."], "values": {"unscreened_plasma_energy_of_free_electrons_eV": 2.32, "least_unscreened_plasma_energy_over_polarisations_eV": 1.56, "polarisation_of_plasmon_and_onset": "in the direction in which the crystal conducts best", "lowest_plasmon_eV": 10.85, "interband_onset_eV": null, "reflectance_percent": {"450 nm": 42, "550 nm": 47, "633 nm": 52, "650 nm": 53}, "permittivity_at_633_nm": {"ε1": -2.5, "ε2": 15}, "interband_ε2": {"0.5 eV": 7.1, "0.75 eV": 9.1, "1 eV": 16, "1.25 eV": 15, "1.5 eV": 19, "2 eV": 14, "3 eV": 9.2, "5 eV": 4.7}, "plasmonic_quality_−ε1/ε2_at_633_nm": 0.17, "colour_CIELAB": {"L*": 75, "a*": 3, "b*": 6, "C*": 7}, "sunlight_absorbed_by_an_opaque_piece_percent": 53, "daylight_through_a_10_nm_film_percent": 38, "width_of_hyperbolic_range_eV": 0.03, "absorption_of_a_small_sphere_in_water_um2_per_um3": {"400 to 700 nm": 24, "700 to 1350 nm": 5.3}, "mean_interband_ε2_from_800_to_2500_nm": 14}, "structure": {"cell": {"a": 6.229, "b": 4.71, "c": 8.839, "beta": 109.94}, "sites": [["Sr", "2e", 0.205, 0.25, 0.4312], ["Sr", "2e", 0.7136, 0.25, 0.9274], ["Ag", "2e", 0.6628, 0.25, 0.2772], ["Ge", "2e", 0.1505, 0.25, 0.7871]], "relaxed_in": "r²SCAN", "starting_structure": "a calculated one from the Alexandria database"}, "ground_state": {"method": "r²SCAN", "program": "dft", "energy_above_hull_meV_per_atom": 56, "magnetic_order": "none"}, "notes_on_the_results": {"notes": ["The free electrons' plasma energy is 2.32 eV (3.0 along b, 2.2 along a and 1.6 perpendicular to the ab plane). The plasmon is given for light polarised in the direction in which the crystal conducts best. That polarisation's ε₁ first rises through zero at 0.71 eV, but with an ε₂ of 12 that is too damped to count as a plasmon. The lowest zero that is sharp, or has little loss, is the plasmon at 10.85 eV.", "Up to 8 eV, the mean ε₂ of the transitions between bands has a local peak of 24 at 1.7 eV. For light polarised in the direction in which the crystal conducts best, the ε₂ of the transitions between bands is already over 1 at 0.3 eV, the lowest energy that is looked at, so no onset is given. A clear window, in which it stays under 1 just above the plasmon, is looked for only where the plasmon lies under 5 eV.", "At 633 nm, by axis, ε is −7.7 + 19i at 45° from c, −3.7 + 12i along b and 4.0 + 13i at 25° from a. Depending on the polarisation, the reflectance runs from 42 to 62%, a contrast of 20 points.", "The absorption of a small sphere of it in water has no strong, clear peak between 0.5 and 5 eV, but rises to 71 μm² per μm³ by 5 eV. The sphere's plasmon needs ε₁ near −3.5 and a small ε₂.", "From 3.39 eV to 5.75 eV, ε₁ is negative for one polarisation and positive for another, and that is the widest of several such stretches. But to count as hyperbolic it has to be larger in size than ε₂ in both, and no such range is 0.05 eV wide. Within that stretch it comes nearest at 4.08 eV, where ε is −1.8 + 3.8i at 24° from a and 2.2 + 4.2i at 43° from c."]}, "run_times": {"this_property": ["r²SCAN single point with independent-particle optics (8 atoms, 240 k-points, 120-point k-mesh for the optics, 140 bands, k·p interpolation between the k-points): 95 s on 4 vCPUs (AMD EPYC)."]}}